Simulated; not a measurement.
{"formula": "GaSb", "crystal": "GaSb", "space_group": "F-43m", "property": "how much a point defect lowers the lattice thermal conductivity", "of": {"defect": "H on Sb's site", "site": "4c (0.25, 0.25, 0.25)", "charge": -2, "unpaired_electrons": 0, "guest's_distance_from_that_site_in_r²SCAN_Å": 1.29, "masses_amu": {"H": 1.0, "Sb": 121.8}, "1e20_per_cm3_as_percent_of_the_atoms": 0.29}, "series": ["Defects on Sb's site in GaSb, at a charge of −2, as scatterers of heat", "H on Sb's site in GaSb, at each charge, as a scatterer of heat", "H on Sb's site in different crystals, at a charge of −2, as a scatterer of heat"], "method": {"programs": "VASP 6.6.1 for the forces, phono3py 4.13 for three-phonon scattering and the Boltzmann equation, FourPhonon 1.3 for four-phonon scattering, and our own scripts for the sum over the three lowest branches, isotope scattering (by Tamura's formula), relaxations, force constants and T-matrix", "steps": ["The defect's spin and starting structure were taken from a separate search of ours in VASP, among several structures. By that search's energies in r²SCAN+rVV10, set against HSE06's band edges, this is its stable charge for Fermi levels from 0.37 to 0.88 eV above the valence-band top, in a gap of 0.88 eV.", "It was relaxed in r²SCAN in supercells of 64 and 216 sites, and from r²SCAN's structure in HSE06 and in PBEsol in 64, each at that method's own lattice constants, in a uniform background charge. Since one k-point can distort a defect in the small supercell, r²SCAN relaxed it there with 4 symmetric ones, and the force that one alone then leaves was taken out of the other two methods' relaxations. Its distances and stretching constants are given for the large supercell in r²SCAN, and for the small one in the other two.", "In each of those, force constants were calculated for the guest and its first neighbours, and for any far-moved or spin-bearing atoms and their neighbours, by moves of ±0.02 Å, with symmetry used for equivalent atoms. In r²SCAN's small supercell that was done for the nearest 22 atoms, out to about the second neighbours, and every method takes the outer ones' part from there. HSE06 and PBEsol take the change from the small supercell to the large one from r²SCAN. Further out, to about 12 Å, the change in the force constants comes from the defect's strain and the pure crystal's third-order constants.", "Each phonon's rate of scattering is the T-matrix's, which holds to all orders for one defect in an endless crystal (after Mingo and others, 2010). It's averaged over the defect's orientations, multiplied by the concentration, and added to the phonon's other rates. A rate that is given for a frequency is a weighted mean over the phonons within about 12% of it, each scaled to it as the fourth power (or within about 20% and as the square, for the pure crystal's). So near a sharp resonance it can be far from the rate at that very frequency. Mass and bonds interfere, so their separate parts don't add up to the whole. A resonance here is a frequency at which one scattering channel's phase shift rises through an odd multiple of π/2, where that channel scatters as strongly as it can. It may be sharp or very broad, and is counted only if the shift goes on by at least 0.1π before it falls back. The shifts are found with the crystal's spectrum smoothed over about 0.2% of its highest frequency, so a resonance that needs a sharper feature of that spectrum, such as a flat band's edge, isn't counted. In 200 tests on coarser grids of frequencies and wavevectors, 96% gave the same result within 3%. In the others the lowest resonance moved by up to 60%, or was found on only one grid.", "The pure crystal was relaxed in each method, at 0 K and with no thermal expansion. HSE06's was relaxed in r²SCAN with the hybrid's change in the forces and stress added, as found in a supercell of 64 atoms.", "Its harmonic force constants come from moving each atom by ±0.02 Å, in r²SCAN in a supercell of 216 atoms. HSE06's and PBEsol's are those, plus the method's own difference from r²SCAN in 64 atoms. Each supercell has one k-point, away from Γ, and a cutoff of 420 eV. The host's Ga has its d shell in the PAW core. The dipoles' long-range part has VASP's Born charges in PBEsol, and the electronic permittivity in r²SCAN from our DFT code. It's multiplied by 1.07 in HSE06 and 0.92 in PBEsol, as fitted to their distant force constants.", "Its third- and fourth-order constants were fitted to the forces in small, randomly shaken supercells, in r²SCAN and in PBEsol. HSE06 has no fit of its own. It takes r²SCAN's, with the third order multiplied by 1.07, the ratio of the two methods' cubic forces in one shaken supercell.", "The conductivity is the lattice's alone, with three-phonon, four-phonon and natural isotope scattering, and is a mean over directions unless one is named. Relaxation times were summed over a mesh of 29,791 wavevectors, except in the three lowest branches, which our own script summed over 6,000 distinct ones that crowd towards Γ. There the three- and four-phonon rates are interpolated, with the three-phonon ones near Γ calculated on meshes two and four times as fine. For longer waves than were calculated, both are taken to fall as the square of the frequency. What the full solution of the Boltzmann equation adds to the relaxation times' result was taken from a mesh of 9,261 wavevectors, and the tunnelling between branches was added."], "known_error": "This method missed our pass mark against measurements at 300 K. For 11 impurities that give few free carriers, r²SCAN's added thermal resistivity is typically off by a factor of 1.6, either way, where the mark was 1.5. The worst three are off by 2.5 to 3, and the conductivity itself typically by 22%. Of 21 pairs of their samples that differ clearly, 15 are in the right order. A twelfth impurity gave no result. It's much worse for dopants that give free carriers. For five in Si, 3C-SiC and GaN, the measured added resistivity is typically four times r²SCAN's, and can be far more, probably because the carriers' own scattering is left out. So these values aren't those of a crystal with that many free carriers. The change in the force constants is cut off beyond the nearest atoms, in every method alike. Against r²SCAN's own forces for a frozen sound wave, on ten dopants, that put the bonds' part of the scattering off by about 10% in the middle of the acoustic band, and by a typical factor of 1.5 (2.7 at worst) at the lowest frequencies tested, either way. Against published calculations of 12 defects, r²SCAN's added resistivity is within 40% for nine. For three shallow dopants it's about two to four times smaller than theirs, which we haven't explained."}, "results": {"r²SCAN": {"mean_conductivity_at_300_K_without_free_carriers_W_per_m_K": {"pure": 36.0, "1e17 per cm³": 35.5, "1e18 per cm³": 32.0, "1e19 per cm³": 21.0, "1e20 per cm³": 8.75, "1e21 per cm³": 2.87}, "defects_per_cm3_that_lower_it_by": {"a tenth": 8.9e+17, "half": 1.7e+19}, "with_1e20_defects_per_cm3": {"fall_at_300_K_percent": 76, "added_thermal_resistivity_at_300_K_m_K_per_kW": 86, "conductivity_at_300_K_with_part_of_the_scattering_W_per_m_K": {"the change of mass alone": 25.8, "the change of the bonds alone": 8.47}, "other_conductivities_W_per_m_K": {"at 200 K": {"pure": 58.8, "with_defects": 11.1}, "at 400 K": {"pure": 25.2, "with_defects": 7.35}, "at 600 K": {"pure": 15.2, "with_defects": 5.65}, "with boundaries that limit free paths to 20 nm, at 300 K": {"pure": 4.6, "with_defects": 2.61}, "with boundaries that limit free paths to 100 nm, at 300 K": {"pure": 11.0, "with_defects": 3.93}, "with boundaries that limit free paths to 1000 nm, at 300 K": {"pure": 23.4, "with_defects": 5.59}}, "below_which_half_of_the_heat_is_carried_by_relaxation_times_at_300_K": {"frequency_THz": {"pure": 1.2}, "free_path_nm": {"pure": 530}}, "mean_scattering_rates_of_phonons_at_300_K_per_ns": {"0.5 THz": {"by_the_defects": 1.1, "by_their_mass_alone": 0.052, "by_their_bonds_alone": 1.1, "in_the_pure_crystal": 1.8}, "1 THz": {"by_the_defects": 110, "by_their_mass_alone": 0.86, "by_their_bonds_alone": 200, "in_the_pure_crystal": 2.5}, "1.5 THz": {"by_the_defects": 120, "by_their_mass_alone": 7.2, "by_their_bonds_alone": 110, "in_the_pure_crystal": 15}, "2 THz": {"by_the_defects": 100, "by_their_mass_alone": 32, "by_their_bonds_alone": 100, "in_the_pure_crystal": 44}, "3 THz": {"by_the_defects": 140, "by_their_mass_alone": 30, "by_their_bonds_alone": 130, "in_the_pure_crystal": 50}}}, "lowest_resonance": {"frequency_THz": 0.98}, "the_guest's_neighbours": [{"to": "1 Ga", "distance_Å": 1.69, "stretching_constant_eV_per_Å2": 5.0}, {"to": "1 Ga", "distance_Å": 1.73, "stretching_constant_eV_per_Å2": 4.3}, {"to": "2 Sb", "distance_Å": 3.37, "stretching_constant_eV_per_Å2": 0.5}, {"to": "2 Ga", "distance_Å": 3.44, "stretching_constant_eV_per_Å2": 0.0}], "Sb's_neighbours_in_the_pure_crystal": [{"to": "4 Ga", "distance_Å": 2.66, "stretching_constant_eV_per_Å2": 5.1}], "principal_stiffnesses_against_moving_that_atom_alone_eV_per_Å2": {"H": [0.8, 1.7, 10.0], "Sb in the pure crystal": [9.4, 9.4, 9.4]}}, "PBEsol": {"mean_conductivity_at_300_K_without_free_carriers_W_per_m_K": {"pure": 29.6, "1e17 per cm³": 29.1, "1e18 per cm³": 26.7, "1e19 per cm³": 17.7, "1e20 per cm³": 6.32, "1e21 per cm³": 1.64}, "defects_per_cm3_that_lower_it_by": {"a tenth": 1.1e+18, "half": 1.7e+19}, "with_1e20_defects_per_cm3": {"fall_at_300_K_percent": 79, "added_thermal_resistivity_at_300_K_m_K_per_kW": 120, "conductivity_at_300_K_with_part_of_the_scattering_W_per_m_K": {"the change of mass alone": 21.8, "the change of the bonds alone": 5.93}, "other_conductivities_W_per_m_K": {"at 200 K": {"pure": 49.8, "with_defects": 7.59}, "at 400 K": {"pure": 20.4, "with_defects": 5.47}, "at 600 K": {"pure": 11.8, "with_defects": 4.32}, "with boundaries that limit free paths to 20 nm, at 300 K": {"pure": 4.13, "with_defects": 2.33}, "with boundaries that limit free paths to 100 nm, at 300 K": {"pure": 9.46, "with_defects": 3.48}, "with boundaries that limit free paths to 1000 nm, at 300 K": {"pure": 19.6, "with_defects": 4.68}}, "below_which_half_of_the_heat_is_carried_by_relaxation_times_at_300_K": {"frequency_THz": {"pure": 1.2}, "free_path_nm": {"pure": 420}}, "mean_scattering_rates_of_phonons_at_300_K_per_ns": {"1.5 THz": {"by_the_defects": 110, "by_their_mass_alone": 9.4, "by_their_bonds_alone": 100, "in_the_pure_crystal": 24}, "2 THz": {"by_the_defects": 98, "by_their_mass_alone": 37, "by_their_bonds_alone": 95, "in_the_pure_crystal": 53}, "3 THz": {"by_the_defects": 140, "by_their_mass_alone": 21, "by_their_bonds_alone": 110, "in_the_pure_crystal": 98}}}, "lowest_resonance": {"frequency_THz": 0.34}, "the_guest's_neighbours": [{"to": "1 Ga", "distance_Å": 1.7, "stretching_constant_eV_per_Å2": 4.9}, {"to": "1 Ga", "distance_Å": 1.75, "stretching_constant_eV_per_Å2": 4.1}, {"to": "2 Sb", "distance_Å": 3.37, "stretching_constant_eV_per_Å2": 0.5}, {"to": "2 Ga", "distance_Å": 3.44, "stretching_constant_eV_per_Å2": 0.0}], "Sb's_neighbours_in_the_pure_crystal": [{"to": "4 Ga", "distance_Å": 2.65, "stretching_constant_eV_per_Å2": 5.1}], "principal_stiffnesses_against_moving_that_atom_alone_eV_per_Å2": {"H": [0.7, 1.5, 9.6], "Sb in the pure crystal": [9.0, 9.0, 9.0]}}}, "structure": {"host": {"cell_in_Å": {"r²SCAN": {"a": 6.136}, "PBEsol": {"a": 6.127}}, "sites_in_r²SCAN": [["Ga", "4a", 0.0, 0.0, 0.0], ["Sb", "4c", 0.25, 0.25, 0.25]], "starting_structure": "a calculated one from the Materials Project"}, "the_guest's_place_in_r²SCAN_as_fractions_of_the_cell": [0.337, 0.163, 0.419], "nearby_atoms_in_r²SCAN_in_Å_from_the_guest_with_x_along_a_and_y_in_the_plane_of_a_and_b": [["H", 0.0, 0.0, 0.0], ["Ga", 1.08, -1.08, 0.72], ["Ga", -0.62, 0.62, -1.49], ["Sb", 2.56, 0.59, 2.11], ["Sb", -0.59, -2.56, 2.11], ["Ga", -2.16, -0.95, -2.51], ["Ga", 0.95, 2.16, -2.51], ["Sb", 2.49, -2.49, -1.04], ["Sb", -3.38, 0.7, 1.81], ["Sb", -0.7, 3.38, 1.81], ["Ga", -2.18, -0.91, 3.52], ["Ga", 0.92, 2.18, 3.52], ["Sb", 2.52, 3.66, -1.0], ["Sb", -3.66, -2.52, -1.0], ["Ga", 4.06, 2.08, 0.49], ["Ga", -2.08, -4.05, 0.49]]}, "notes": {"on all the methods": ["These values are for this defect alone, spread at random, with no clusters or precipitates. The higher concentrations may be far more than the crystal can dissolve.", "A charged defect comes with free carriers or with other defects that balance its charge, and their own scattering is left out, as is any heat that carriers conduct. For a shallow dopant, the free carriers can scatter more than the dopant does.", "The charge's pull on the ions is included only within the supercell. In 16 tests in r²SCAN, carrying it on to 11 Å by Coulomb's law typically raised the added resistivity by about 10% (from −4 to +21%), so it's probably a little low here, unless other charges screen that pull. The rates at the lowest frequencies typically rose by half, and at most nearly threefold, while some others fell. In 56 more tests it moved the lowest resonance by over 10% in about a tenth, and at most by a factor of two.", "In r²SCAN the guest has moved 1.3 Å off the site of the Sb that it replaces, so it isn't a plain substitution, and is more like an interstitial beside a vacancy.", "Spin–orbit coupling is left out.", "In r²SCAN, the added resistivity at 1e20 per cm³ changes by 2.7% without the finest mesh of wavevectors, by relaxation times, and by 1.6% if the second neighbours' own force constants come from the strain alone.", "In the small supercell, one k-point leaves a force of up to 0.23 eV/Å in r²SCAN on the structure that was relaxed with several. So the defect feels its periodic images strongly there, and the other methods' differences from r²SCAN are less sure.", "The pure crystal's band gap closes, or nearly so, at Γ in PBEsol. The supercells' k-points avoid Γ, and have a gap.", "The pure crystal's own force constants and scattering rates were calculated once beforehand, in 258 core-hours, which the runs below leave out.", "VASP prints its BRMIX warning once in a charged cell's first, rough run, since that starts from neutral atoms' density. That one is harmless."], "on r²SCAN": ["An atom beside the defect is held so loosely that it would move by 0.21 Å (root mean square) along its softest direction at 300 K, against 0.10 Å in the pure crystal. Harmonic force constants describe that poorly, so these values are rough.", "Left free, it lost some of the symmetry of r²SCAN's structure in the small supercell, but gained only 2 meV by that. The single k-point lacks that symmetry too and is the likely cause, so it was relaxed again with the symmetry held, and that is the structure used."], "on HSE06": ["An atom beside the defect is held so loosely that it would move by 0.21 Å (root mean square) along its softest direction at 300 K, against 0.10 Å in the pure crystal. Harmonic force constants describe that poorly, so these values are rough.", "Left free, it lost some of the symmetry of r²SCAN's structure in the small supercell, but gained under 1 meV by that. The single k-point lacks that symmetry too and is the likely cause, so it was relaxed again with the symmetry held, and that is the structure used."], "on PBEsol": ["An atom beside the defect is held so loosely that it would move by 0.68 Å (root mean square) along its softest direction at 300 K, against 0.11 Å in the pure crystal. Harmonic force constants describe that poorly, so these values are rough.", "Left free, it lost some of the symmetry of r²SCAN's structure in the small supercell, but gained only 1 meV by that. The single k-point lacks that symmetry too and is the likely cause, so it was relaxed again with the symmetry held, and that is the structure used."]}, "run_times": ["r²SCAN relaxation in VASP, 3 runs (64 to 216 atoms): 1,043 to 1,596 s each on 32 vCPUs (AMD EPYC, Intel Xeon).", "r²SCAN relaxation in VASP (64 atoms): 99 s on 16 vCPUs (AMD EPYC).", "r²SCAN force constants in VASP, 2 runs (64 atoms): 1,244 to 1,788 s each on 16 vCPUs (AMD EPYC).", "the change in the force constants, and the supercell's stability, 5 runs: 2 to 3 s each on 4 vCPUs (AMD EPYC, Intel Xeon).", "r²SCAN force constants in VASP, 17 runs (216 atoms): 1,020 to 2,934 s each on 32 vCPUs (AMD EPYC, Intel Xeon).", "the change in the force constants, matched between the supercells, 3 runs: 2 s each on 4 vCPUs (AMD EPYC).", "the T-matrix, and the Boltzmann equation in phono3py, 3 runs: 252 to 400 s each on 16 vCPUs (AMD EPYC, Intel Xeon).", "the scattering's phase shifts, for any resonances, 3 runs: 72 to 78 s each on 16 vCPUs (AMD EPYC, Intel Xeon).", "HSE06 relaxation in VASP, 2 runs (64 atoms): 444 to 762 s each on 16 vCPUs (AMD EPYC, Intel Xeon).", "HSE06 force constants in VASP, 2 runs (64 atoms): 1,748 to 3,029 s each on 16 vCPUs (AMD EPYC).", "PBEsol relaxation in VASP, 2 runs (64 atoms): 211 to 212 s each on 16 vCPUs (AMD EPYC).", "PBEsol force constants in VASP (64 atoms): 945 s on 16 vCPUs (Intel Xeon)."]}